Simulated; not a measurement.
{"series": "In in the voids of amorphous equal alloys of Zr", "what_changes": "the other metal", "about": "These values are gathered from the members' own records, and the series may have further members that aren't given here. A pair of members is compared in the methods that have both. The methods disagree on it if two put it in opposite orders, each by more than any stated margin, and it's otherwise too close to tell if one is within that margin. Signs are counted likewise. A percentage is null where the mean size is within the margin. Agreement between methods doesn't show that they're right.", "quantities": [{"quantity": "the mean solution energy of an extra atom that was put into a void, against its element, in eV", "methods_and_checks": ["Plane-wave PAW DFT, on paths that a learned potential proposed, in cells of 100 to 120 atoms that learned potentials quenched. The other methods are single points on them, and PBEsol's and RPBE's are scaled to their own volumes. This missed its check. In 16 scored cases in glasses of metals alone, the main method's mean barrier was on average 48% from the measured activation energy of diffusion (Hahn et al., 1987; Dörner and Mehrer, 1991; Sharma et al., 1994; Faupel et al., 2003; Rigoni et al., 2024), and too low in all, where our mark was 20%. So these single hops' barriers and rates shouldn't be taken for those of long-range diffusion. Changes between guests in one glass were off by a mean of 0.18 eV, or 65% of their measured size, and 8 of the 8 over 0.3 eV had the right sign. Ag's mean barrier in CuZr was 32% over a doubtful measurement that we had set aside beforehand. No solution energy was checked. Sites differ, so in nitrides and carbides a case's mean solution energy has a standard error of about 0.24 eV (34% of its typical size), and its mean barrier one of 0.23 eV (18%). In other hosts those are 0.16 eV (26%) and 0.18 eV (16%)."], "members": [{"member": "amorphous Co₅₀Zr₅₀"}, {"member": "amorphous Ni₅₀Zr₅₀", "note": "In 4 of 6 places it took a host atom's site.", "r²SCAN": -0.11, "PBEsol": 0.0, "RPBE": 0.18}, {"member": "amorphous Cu₅₀Zr₅₀", "note": "In 2 of 6 places it took a host atom's site. Its record has doubts on 2 of 6 places.", "r²SCAN": 0.09, "PBEsol": 0.21, "RPBE": 0.32}, {"member": "amorphous Ru₅₀Zr₅₀", "note": "In 5 of 6 places it took a host atom's site. Its record has doubts on 2 of 6 places.", "r²SCAN": 0.0, "PBEsol": -0.04, "RPBE": 0.16}]}, {"quantity": "the mean barrier of the lowest single hop that was found from where it came to rest, in eV", "methods_and_checks": ["Plane-wave PAW DFT, on paths that a learned potential proposed, in cells of 100 to 120 atoms that learned potentials quenched. The other methods are single points on them, and PBEsol's and RPBE's are scaled to their own volumes. This missed its check. In 16 scored cases in glasses of metals alone, the main method's mean barrier was on average 48% from the measured activation energy of diffusion (Hahn et al., 1987; Dörner and Mehrer, 1991; Sharma et al., 1994; Faupel et al., 2003; Rigoni et al., 2024), and too low in all, where our mark was 20%. So these single hops' barriers and rates shouldn't be taken for those of long-range diffusion. Changes between guests in one glass were off by a mean of 0.18 eV, or 65% of their measured size, and 8 of the 8 over 0.3 eV had the right sign. Ag's mean barrier in CuZr was 32% over a doubtful measurement that we had set aside beforehand. No solution energy was checked. Sites differ, so in nitrides and carbides a case's mean solution energy has a standard error of about 0.24 eV (34% of its typical size), and its mean barrier one of 0.23 eV (18%). In other hosts those are 0.16 eV (26%) and 0.18 eV (16%)."], "members": [{"member": "amorphous Co₅₀Zr₅₀"}, {"member": "amorphous Ni₅₀Zr₅₀", "note": "In 4 of 6 places it took a host atom's site.", "r²SCAN": 1.16, "PBEsol": 1.14, "RPBE": 1.07}, {"member": "amorphous Cu₅₀Zr₅₀", "note": "In 2 of 6 places it took a host atom's site. Its record has doubts on 2 of 6 places.", "r²SCAN": 0.85, "PBEsol": 0.73, "RPBE": 0.72}, {"member": "amorphous Ru₅₀Zr₅₀", "note": "In 5 of 6 places it took a host atom's site. Its record has doubts on 2 of 6 places.", "PBEsol": 1.75, "RPBE": 1.56}]}, {"quantity": "the mean energy at that hop's top, against the guest's element, in eV", "methods_and_checks": ["Plane-wave PAW DFT, on paths that a learned potential proposed, in cells of 100 to 120 atoms that learned potentials quenched. The other methods are single points on them, and PBEsol's and RPBE's are scaled to their own volumes. This missed its check. In 16 scored cases in glasses of metals alone, the main method's mean barrier was on average 48% from the measured activation energy of diffusion (Hahn et al., 1987; Dörner and Mehrer, 1991; Sharma et al., 1994; Faupel et al., 2003; Rigoni et al., 2024), and too low in all, where our mark was 20%. So these single hops' barriers and rates shouldn't be taken for those of long-range diffusion. Changes between guests in one glass were off by a mean of 0.18 eV, or 65% of their measured size, and 8 of the 8 over 0.3 eV had the right sign. Ag's mean barrier in CuZr was 32% over a doubtful measurement that we had set aside beforehand. No solution energy was checked. Sites differ, so in nitrides and carbides a case's mean solution energy has a standard error of about 0.24 eV (34% of its typical size), and its mean barrier one of 0.23 eV (18%). In other hosts those are 0.16 eV (26%) and 0.18 eV (16%)."], "members": [{"member": "amorphous Co₅₀Zr₅₀"}, {"member": "amorphous Ni₅₀Zr₅₀", "note": "In 4 of 6 places it took a host atom's site.", "r²SCAN": 1.05, "PBEsol": 1.14, "RPBE": 1.25}, {"member": "amorphous Cu₅₀Zr₅₀", "note": "In 2 of 6 places it took a host atom's site. Its record has doubts on 2 of 6 places.", "r²SCAN": 0.94, "PBEsol": 0.94, "RPBE": 1.03}, {"member": "amorphous Ru₅₀Zr₅₀", "note": "In 5 of 6 places it took a host atom's site. Its record has doubts on 2 of 6 places.", "PBEsol": 1.71, "RPBE": 1.72}]}]}